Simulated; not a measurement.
{"formula": "NaTl2Cu2F6", "space_group": "C2/m", "property": "relaxed structure and formation energy", "method": {"name": "r²SCAN", "program": "our DFT code", "known_error": "On oxides and halides in our tests, it missed measured formation enthalpies by 0.07 eV per atom and volumes by 1% on average. Its competing phases and elements may have used any of our builds. Put on one zero, their energies agreed within 0.13 meV per atom in nine of ten, but about one magnetic run in fifty ended in another state."}, "notes": ["The values with spin–orbit coupling rest on a further run, with no atom moved and the spins started along c. All the others leave it out. In our tests on six compounds, our DFT code and VASP differed by 0.01 eV per atom on average in the coupling's effect on the formation energy.", "The hull is built from a list of measured and predicted phases of these elements, in the same method. Most of those were relaxed by a learned potential and then loosely by DFT, which in a few left the potential's cell as it was.", "In our tests the cohesive energies of 22 transition metals missed by 0.4 eV per atom on average, and a compound carries its elements' errors in proportion.", "Without spin–orbit coupling, which lowers free atoms of Tl, Pb, Bi and Po, the cohesive energy is too high.", "The states at the Fermi level are averaged over about 0.1 eV.", "A label such as F1 counts that element's sites, in the structure's order.", "The formation energy is relative to bcc Na, hcp Tl, fcc Cu and F₂ molecules.", "Our list of phases has no other structure of this formula, so none was compared.", "Without a U, r²SCAN can turn an insulating oxide or halide with moments into a metal.", "r²SCAN can give a metal moments that are too large, or that the real one lacks, and can choose the wrong order."], "caution": "Some of these results are doubtful; see the notes after them.", "structure": {"cell": {"a": 11.068, "b": 5.975, "c": 6.321, "beta": 122.52}, "sites": [["Na", "2a", 0, 0, 0], ["Tl", "4i", 0.2332, 0, 0.6668], ["Cu", "4i", 0.415, 0, 0.2556], ["F", "4i", 0.2396, 0, 0.2276], ["F", "8j", 0.0394, 0.2658, 0.2856]], "relaxed_in": "r²SCAN", "before_relaxation": {"source": "a calculated one from the Alexandria database", "space_group": "C2/m", "cell": {"a": 11.354, "b": 5.999, "c": 6.742, "beta": 124.08}, "sites": [["Na", "2a", 0, 0, 0], ["Tl", "4i", 0.2264, 0, 0.6769], ["Cu", "4i", 0.4275, 0, 0.2533], ["F", "4i", 0.2409, 0, 0.1679], ["F", "8j", 0.0551, 0.2651, 0.2934]]}}, "values": {"formation_energy_eV_per_atom": -1.884, "energy_above_hull_meV_per_atom": 132, "cohesive_energy_eV_per_atom": 3.55, "band_gap_eV": 0.0, "states_at_fermi_level_per_eV_per_atom": 0.91, "unenhanced_sommerfeld_coefficient_mJ_per_K2_per_mol_of_atoms": 2.13, "density_g_per_cm3": 6.34, "volume_Å3_per_atom": 16.02, "magnetic_order": "ferromagnetic", "kind_of_order_is_decided_in_this_method": false, "net_moment_μB_per_formula_unit": 1.0, "formation_energy_with_spin_orbit_eV_per_atom": -1.851, "band_gap_with_spin_orbit_eV": 0.0, "states_at_fermi_level_with_spin_orbit_per_eV_per_atom": 0.9, "dimensions_of_bonding": 3, "is_polar": false, "nearest_neighbours_Å": {"Cu–F": 1.85, "Na–F": 2.24, "Tl–F": 2.71}, "neighbours": {"Na": "6 F (2 at 2.24 and 4 at 2.26 Å) [NaF₆ octahedron, angles 80 to 100°]", "Tl": "7 F at 2.71 to 3.04 Å and 1 Cu at 3.14 Å [3 more F at 3.51 to 3.56 Å]", "Cu": "3 F (1 at 1.85 and 2 at 1.90 Å), 1 Cu at 2.61 Å and 1 Tl at 3.14 Å [distorted CuF₃ trigonal plane]", "F1": "1 Cu at 1.85 Å, 1 Na at 2.24 Å and 3 Tl (1 at 2.82 and 2 at 3.04 Å)", "F2": "1 Cu at 1.90 Å, 1 Na at 2.26 Å and 2 Tl at 2.71 and 2.75 Å"}, "shortest_distances_of_other_pairs_Å": {"Na–Tl": 3.57, "Na–Cu": 3.75, "Tl–Tl": 3.79}, "lowest_mixture_of_other_formulas": [{"formula": "Tl2CuF4", "space_group": "Cmce", "share_of_atoms": 0.636, "formation_energy_eV_per_atom": -1.911, "structure_is_from": "our own calculations"}, {"formula": "Na2CuF4", "space_group": "P2_1/c", "share_of_atoms": 0.318, "formation_energy_eV_per_atom": -2.513, "structure_is_from": "the Materials Project"}, {"formula": "Cu", "share_of_atoms": 0.045}], "energy_above_that_mixture_meV_per_atom": 132}, "notes_on_the_results": {"notes": ["DFT reaches this structure both by itself and after a learned potential has taken the relaxation's first steps. No distortion of lower symmetry was looked for, except any that an order of spins or orbitals brings, so the crystal may be unstable against one.", "Through its 6 F, Na shares faces with 2 Tl, edges with 4 Tl, and corners with 6 Cu. Through its 7 F, Tl shares faces with 1 Na and 2 Tl, edges with 2 Na and 1 Cu, and corners with 2 Tl and 5 Cu. Through its 3 F, Cu shares an edge with 1 Tl, and corners with 3 Na and 5 Tl.", "The magnetic order is undecided, since the lowest states are too close to rank with confidence.", "Its Fermi level lies less than 0.1 eV above a gap of about 0.6 eV, with 1 electron between them for every 11 atoms, and less than 0.1 eV below a gap of about 2.1 eV, with 1 hole between them for every 11 atoms."]}, "run_times": {"relaxation_and_ground_state": ["The learned potential PET-MAD, first guess at the structure, which DFT may not use (11 atoms): 10 s on 4 vCPUs (Intel Xeon).", "Our DFT code, r²SCAN single point, 5 runs (11 atoms): from 14 s (144 k-points, light settings) to 34 s (144 k-points, spin-polarised, light settings) on 4 vCPUs (Intel Xeon), summing to 1.7 min.", "Our DFT code, r²SCAN single point, 16 runs (spin-polarised): from 6 s (11 atoms, 196 k-points, light settings) to 36 s (22 atoms, 288 k-points) on 16 vCPUs (Intel Xeon), summing to 3.8 min.", "Our DFT code, r²SCAN relaxation, 3 runs (11 atoms, spin-polarised): from 10 s (100 k-points, 2 steps) to 27 s (240 k-points, 8 steps) on 16 vCPUs (Intel Xeon), summing to 55 s.", "Our DFT code, r²SCAN single point with band energies, 2 runs (11 atoms, 576 k-points, spin-polarised): 31 s (bands at 320 k-points) and 32 s (bands at 15 k-points) on 16 vCPUs (Intel Xeon).", "Our DFT code, r²SCAN single point with density of states (11 atoms, 5×5×5 k-mesh, 10×10×10 k-mesh for the density of states, spin-polarised): 20 s on 16 vCPUs (Intel Xeon).", "Our DFT code, r²SCAN+SOC single point with density of states (11 atoms, 5×5×5 k-mesh, 10×10×10 k-mesh for the density of states): 58 s on 16 vCPUs (Intel Xeon).", "Together these used 2.0 vCPU-hours."]}}